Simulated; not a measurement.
{"formula": "MgRuRhGe", "space_group": "F-43m", "property": "orbital make-up of the electronic states", "method": {"name": "r²SCAN, with Löwdin's projections of the states", "program": "our DFT code", "known_error": "In our tests on 61 crystals, our DFT code and VASP agreed within 0.05 eV on a centre and 1 point on a share nine times in ten, but another choice of orbitals often changes a share by 10 to 60% of itself, and typically moves a centre by 0.1 eV, or by 0.3 for an early metal's d and 0.7 for a metal's p."}, "notes": ["Our DFT code projects the states on free atoms' orbitals, made orthogonal by Löwdin's method, and our own script averages over energy, so counts and shares are approximate.", "A shell's centre is the mean energy of the middle 80% of its filled states, over all its element's atoms, and its marks are the means around their 10% and 90% points. Its count includes its share of the bonds, so a formally empty shell has one too.", "Energies are from the Fermi level, and states are counted down to −12 eV, or −17 for Ge 4s and Ge 4p. A shell may have gaps between its marks, so its centre is a mean and needn't be a level. Weight in a distant band can pull a mark far out, and the centre too.", "Densities of states are of both spins, and are converged to about 5%, except beside narrow peaks and in dips. Those at the Fermi level are averaged over about 0.1 eV, so beside a steep edge they take in its tail.", "The rest of the states lies in shells that aren't named, such as most elements' outer s, or in no orbital, as between the atoms. Most metals' empty p shells aren't projected on, so their neighbours' counts and shares take in part of that weight."], "structure": {"cell": {"a": 6.039}, "sites": [["Mg", "4a", 0, 0, 0], ["Ru", "4c", 0.25, 0.25, 0.25], ["Rh", "4d", 0.75, 0.75, 0.75], ["Ge", "4b", 0.5, 0.5, 0.5]], "relaxed_in": "r²SCAN", "starting_structure": "a calculated one from the Alexandria database"}, "values": {"filled_shells": {"Ru 4d": {"electrons_per_atom": 7.8, "centre_eV": -1.98, "lower_mark_eV": -4.6, "upper_mark_eV": -0.6}, "Rh 4d": {"electrons_per_atom": 8.6, "centre_eV": -2.59, "lower_mark_eV": -4.7, "upper_mark_eV": -0.9}, "Ge 4s": {"electrons_per_atom": 1.4, "centre_eV": -9.66, "lower_mark_eV": -10.5, "upper_mark_eV": -5.7}, "Ge 4p": {"electrons_per_atom": 2.9, "centre_eV": -4.27, "lower_mark_eV": -6.0, "upper_mark_eV": -1.6}}, "states_at_the_fermi_level_per_eV_per_atom": 0.27, "mean_states_per_eV_per_atom_in_ranges_from_the_fermi_level": {"−1.5 to 0 eV": 1.02, "−0.3 to 0 eV": 0.33, "0 to 0.3 eV": 0.24, "0 to 1.5 eV": 0.22}, "shares_at_the_fermi_level_percent": {"Ru 4d": 50, "Rh 4d": 21, "Ge 4p": 13, "Ge 4s": 2, "the rest": 13}, "states_at_the_fermi_level_per_eV_per_atom_of_its_element": {"Ru 4d": 0.54, "Rh 4d": 0.23, "Ge 4s": 0.025, "Ge 4p": 0.15}}, "ground_state": {"method": "r²SCAN", "program": "our DFT code", "energy_above_hull_meV_per_atom": 16, "magnetic_order": "none"}, "notes_on_the_results": {"notes": ["Within 1.5 eV of the Fermi level the density of states, per eV and atom and averaged over about 0.1 eV, is highest (1.95) at −1.10 eV. It stays above half of that from −1.33 to −0.53 eV. Within 1.5 eV of the Fermi level it is lowest (0.15) at +0.85 eV."]}, "run_times": {"this_property": ["Our DFT code, r²SCAN single point with density of states (4 atoms, 10×10×10 k-mesh, 19×19×19 k-mesh for the density of states): 21 s on 4 vCPUs (AMD EPYC)."]}}